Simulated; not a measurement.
{"formula": "BiAlO3", "space_group": "R3m", "property": "spin–orbit splittings at the band edges", "method": {"name": "r²SCAN with spin–orbit coupling", "program": "dft", "known_error": "In our tests on 11 semiconductors with no atom heavier than tellurium, r²SCAN's split-off energies were typically 5% under the measured ones (in Carrier and Wei, arXiv:cond-mat/0403409), while its gaps are usually too narrow, and its spin splittings have had only one test against measurement (Sakano et al., arXiv:1205.3005)."}, "notes": ["The bands, and so the gap, were made self-consistent with spin–orbit coupling, with no atom moved.", "Coordinates of k are in the reciprocal axes of the conventional cell.", "The remaining notes are on the crystal's structure and ground state.", "A measured crystal that otherwise matches it is reported with a distortion to a lower symmetry, which the calculated one lacks.", "The measured crystal that matches it was made under high pressure, and may be only metastable at normal pressure.", "With spin–orbit coupling a gap in r²SCAN is usually too narrow, so it needn't be nearer the real one than the gap without."], "caution": "The crystal's structure or ground state is in some doubt; see the notes after the results.", "structure": {"cell": {"a": 5.375, "c": 6.728}, "sites": [["Bi", "3a", 0, 0, 0], ["Al", "3a", 0, 0, 0.4416], ["O", "9b", 0.161, 0.839, 0.2483]], "relaxed_in": "r²SCAN", "starting_structure": "a calculated one from the Open Quantum Materials Database"}, "values": {"r²SCAN_gap_without_the_coupling_eV": 3.21, "r²SCAN_gap_with_the_coupling_eV": 2.86, "valence_top_at": "zone-boundary point k = (0, 0, 1.5)", "conduction_bottom_at": "near k = (0.5, 0, 0.47)", "valence_spin_splitting_meV": 0, "valence_spin_splitting_coefficient_α_eV_Å": "under 0.05", "conduction_spin_splitting_meV": 32, "conduction_spin_splitting_coefficient_α_eV_Å": 0.6}, "ground_state": {"method": "r²SCAN", "program": "dft", "energy_above_hull_meV_per_atom": 57, "magnetic_order": "none"}, "notes_on_the_results": {"notes": ["Without the coupling, neither edge is a threefold level that lies clear of the other bands, so no split-off energy is given.", "Spins at the valence edge: the band's two branches lie within 1 meV of each other. Near the zone-boundary point k = (0, 0, 1.5) they have no splitting that is linear in k, or one with a coefficient under 0.05 eV Å.", "Spins at the conduction edge: the band's two branches lie 32 meV apart. The edge lies 0.029 Å⁻¹ from the zone-boundary point k = (0.5, 0, 0.5), where time reversal makes them meet, and 8.2 meV lower than the band there. Near that point they part by 2αk, with a linear coefficient α of 0.60 eV Å along [1 2 −3], 0.51 along [1 0 0], and next to nothing at right angles to both. The spins mix Rashba's pattern with Dresselhaus's. Their component along any one axis makes up at most 56% of their squared length, with each direction of k weighted by its splitting squared. By the same measure, Rashba's pattern makes up 82%. The points that are equivalent to it, or nearly, have other axes, and over them all the share is 36%.", "The remaining notes are on the crystal's structure and ground state.", "The crystal's relaxation began in space group Cm with 5 atoms in the primitive cell, and ended within 0.03 Å of the higher symmetry of space group R3m.", "Another structure of this formula, one built by analogy with a form of BiGaO₃, in space group Pcca, lies 10 meV per atom below the crystal.", "Without spin–orbit coupling, a wide gap in r²SCAN of an oxide of Bi is typically within about 10% of the measured edge of absorption."]}, "run_times": {"this_property": ["r²SCAN+SOC single point with band energies (5 atoms, 144 k-points, with a search for the band edges over many further k-points): 8 s on 16 vCPUs (AMD EPYC)."]}}